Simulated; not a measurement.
{"formula": "ScTaO4", "space_group": "P2_1/c", "property": "refractive index and optical absorption", "method": {"name": "r²SCAN by independent particles, moved to HSE06's gap, without excitons, local fields, phonons or spin–orbit coupling", "program": "dft", "known_error": "In our tests on 54 crystals with direct gaps over 1.2 eV, it missed the refractive index measured below the gap by 3% on average, while Abbe numbers were about a quarter too high, and absorption near the edge was often only half the measured."}, "notes": ["The onsets share the error of HSE06's gap. In our tests on 35 oxides of early transition metals to which it gave over 4 eV, HSE06's gap was always wider than the measured one, mostly an edge of absorption, by 1.0 eV on average.", "The remaining notes are on the crystal's structure and ground state.", "In a wide-gap oxide of Ti, V, Nb, Ta, Mo or W, the gap in r²SCAN is typically 0 to 15% below the measured edge of absorption, by our tests."], "structure": {"cell": {"a": 5.706, "b": 4.775, "c": 5.677, "beta": 112.93}, "sites": [["Sc", "2a", 0, 0, 0], ["Ta", "2d", 0.5, 0, 0.5], ["O", "4e", 0.1681, 0.1828, 0.3642], ["O", "4e", 0.3626, 0.707, 0.6682]], "relaxed_in": "r²SCAN", "starting_structure": "a calculated one from the Alexandria database"}, "values": {"refractive_index_at_long_wavelengths": 2.12, "electronic_permittivity": 4.48, "refractive_index_at_589_nm": 2.17, "refractive_index_at_589_nm_by_polarisation": {"along b": 2.12, "at 29° from c": 2.13, "at 52° from a": 2.26}, "birefringence_at_long_wavelengths": 0.126, "birefringence_at_589_nm": 0.133, "abbe_number": 30, "onset_of_direct_absorption_at_1_per_μm_eV": 4.76, "onset_above_band_gap_eV": 0.55, "onset_of_direct_absorption_at_10_per_μm_eV": 5.39, "direct_absorption_at_589_nm_per_μm": 0, "efficiency_of_an_ideal_solar_cell_0.5_μm_thick_by_direct_absorption_percent": 0.0}, "ground_state": {"method": "r²SCAN", "program": "dft", "energy_above_hull_meV_per_atom": 27, "magnetic_order": "none"}, "notes_on_the_results": {"notes": ["Every transition is moved up by 1.05 eV, which makes the least direct gap 4.21 eV, as in HSE06. That is also its band gap.", "The transition across r²SCAN's least direct gap, at Γ, is forbidden or nearly so: its Kane energy 2|p|²/m is under 0.01 eV. The first transition at that point whose mean Kane energy is 1 eV or more lies 1.12 eV higher.", "Direct absorption that is under 1 per μm, but can still matter in a thick piece, begins at the least direct gap of 4.21 eV.", "Some polarisation reaches 1 per μm at 4.63 eV, and at 5.20 eV all of them do, a spread of 0.58 eV. The first polarisation lies nearly perpendicular to the ab plane and the last at 7° from a, 88° apart.", "Up to 11 eV, the mean ε₂, smoothed, has peaks of 7.1 at 6.7 eV and 5.1 at 10.6 eV.", "The remaining notes are on the crystal's structure and ground state.", "The crystal lies 27 meV per atom above another structure of this formula, one from the Materials Project in space group P2/c."]}, "run_times": {"this_property": ["HSE06 single point with band energies (12 atoms, 36 k-points, bands at 4 k-points): 13 s on 16 vCPUs (AMD EPYC).", "r²SCAN single point with independent-particle optics, 2 runs (12 atoms, 120 k-points): 10 s (1 k-point for the optics, 39 empty bands) and 3.1 min (53 empty bands) on 4 vCPUs (AMD EPYC).", "Together these used 17 vCPU-minutes."]}}